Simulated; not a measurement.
{"formula": "AgNO2", "space_group": "Imm2", "property": "Raman spectrum", "method": {"name": "harmonic modes at Γ, from force constants by displacements in r²SCAN+rVV10, and Born charges and Raman tensors by perturbation theory in r²SCAN, with Placzek's formula for a powder's areas at 532 nm and 300 K, off resonance", "program": "The DFT code, with our own scripts for the modes, their symmetries and their areas", "known_error": "In our tests on 40 insulators, half of 110 measured Raman lines were met within 1.4%, and nine in ten within 7%; the line of largest area was the one that is measured strongest in 8 of 10 crystals (whose spectra we took from memory), and no efficiency was set against a measured one."}, "notes": ["Strongest means of largest area. Widths aren't calculated, and a narrow line may stand taller.", "Only a few kinds of bond are examined in naming a mode's motion, so it may also stretch others.", "Wavevectors q are in the reciprocal axes of the conventional cell.", "The remaining notes are on the crystal's structure and ground state.", "r²SCAN+rVV10 puts Cu's and Ag's filled d levels too high, so such a compound's gap is typically 0.8 to 1.5 eV too narrow, and can close."], "caution": "Some of these results are doubtful; see the notes after them.", "structure": {"cell": {"a": 3.159, "b": 6.336, "c": 5.115}, "sites": [["Ag", "2a", 0, 0, 0], ["N", "2a", 0, 0, 0.4414], ["O", "4d", 0, 0.1662, 0.5738]], "relaxed_in": "r²SCAN+rVV10", "starting_structure": "a measured one from the Crystallography Open Database"}, "values": {"lines_allowed_by_symmetry": 9, "strongest_line_cm-1": 1317, "strongest_line_percent_of_area": 73, "strongest_line_efficiency_1e-9_per_cm_per_sr": 1700, "total_efficiency_1e-9_per_cm_per_sr": 2300, "lines": [{"frequency_cm-1": 29, "symmetry": "B1", "area_percent_of_strongest": null, "kinetic_energy_and_motion": "O 38%, N 33%, Ag 29%; shifts NO₂ groups"}, {"frequency_cm-1": 117, "symmetry": "B2", "area_percent_of_strongest": "<1", "kinetic_energy_and_motion": "O 48%, Ag 30%, N 23%; shifts NO₂ groups"}, {"frequency_cm-1": 123, "symmetry": "A2", "area_percent_of_strongest": 5, "kinetic_energy_and_motion": "O 100%; turns NO₂ groups"}, {"frequency_cm-1": 204, "symmetry": "B2", "area_percent_of_strongest": 4, "kinetic_energy_and_motion": "O 95%; turns NO₂ groups"}, {"frequency_cm-1": 261, "symmetry": "A1", "area_percent_of_strongest": 13, "kinetic_energy_and_motion": "O 52%, Ag 30%, N 18%; shifts NO₂ groups"}, {"frequency_cm-1": 326, "symmetry": "B1", "area_percent_of_strongest": "<1", "kinetic_energy_and_motion": "N 58%, O 41%; turns NO₂ groups"}, {"frequency_cm-1": 858, "symmetry": "A1", "area_percent_of_strongest": 12, "kinetic_energy_and_motion": "O 80%, N 20%; bends NO₂ groups"}, {"frequency_cm-1": 1240, "symmetry": "B2", "area_percent_of_strongest": "<1", "kinetic_energy_and_motion": "N 64%, O 36%; stretches N–O antisymmetrically"}, {"frequency_cm-1": 1317, "symmetry": "A1", "area_percent_of_strongest": 100, "kinetic_energy_and_motion": "N 52%, O 48%; stretches N–O symmetrically"}], "optical_modes_by_where_symmetry_allows_them": {"Raman": "A2", "Raman and infrared": "3A1 + 2B1 + 3B2"}, "mean_electronic_permittivity": 4.15}, "ground_state": {"method": "r²SCAN+rVV10", "program": "dft", "energy_above_hull_meV_per_atom": 103, "magnetic_order": "none"}, "notes_on_the_results": {"notes": ["Its lines under 50 cm⁻¹ aren't counted among the strongest, in the shares or in the efficiencies. They lie close to the laser's own line, and their areas go nearly as the inverse square of an unsure frequency. As calculated, and in percent of the strongest line above 50 cm⁻¹, the area is under 1 at 29 cm⁻¹.", "In the vibration at 1317 cm⁻¹, with the largest move of an atom taken as 0.1 Å, the first-order changes of length include +0.12 Å for N–O (1.25 Å long), −0.10 Å for Ag–N (2.26 Å long) and −0.03 to −0.02 Å for Ag–O (2.42 to 2.67 Å long, and changing most at 2.67).", "With a least direct gap of only 1.78 eV in r²SCAN+rVV10, the Raman strengths are rough, and in our test a gap of 1.2 eV gave ZnO the wrong strongest line. They grow fast as a gap narrows, so any error in the gap shows in them, and a laser of 2.33 eV that is near the real gap, or above it, gives other strengths, by resonance.", "The polar mode at 29 cm⁻¹ is so soft that a small error in the forces would move it far.", "Polar modes are given at their transverse frequencies, with only the Raman area that is scattered within about 15 cm⁻¹ of those. Their longitudinal and oblique waves scatter at other frequencies, up to 1350 cm⁻¹, and are left out of the lines, the total and the shares.", "Its harmonic spectrum, by frozen waves, leaves it unsettled whether any mode is imaginary. The lowest came out at 7i cm⁻¹ at q = (0, 1/2, 1/2).", "The remaining notes are on the crystal's structure and ground state.", "Its volume ends 9% smaller and its cell's a ends 10% shorter than in the measured structure from which it began, which is beyond the usual error.", "The crystal's strongest bonds, judged by their lengths, formed chains before its relaxation, and now form a three-dimensional network."]}, "run_times": {"this_property": ["r²SCAN+rVV10 finite-difference Γ-point phonons with their ground state (4 atoms, 288 k-points): 20 s on 16 vCPUs (AMD EPYC).", "r²SCAN DFPT permittivity and Born charges with their ground state (4 atoms, 288 k-points, further k-points of its own for the field's response): 52 s on 4 vCPUs (Intel Xeon).", "r²SCAN DFPT Raman tensors and χ⁽²⁾ with their ground state (4 atoms, 7×7×7 k-mesh, further k-points of its own for the field's response): 20 s on 16 vCPUs (AMD EPYC).", "Together these used 14 vCPU-minutes."]}}